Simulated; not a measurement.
{"formula": "AgCuI2Br6", "space_group": "P-1", "property": "band gap", "method": {"name": "HSE06, without phonons or spin–orbit coupling", "program": "dft", "known_error": "In our tests on 44 magnetic insulators of 3d metals, HSE06 missed the measured gap, mostly an edge of absorption, by 0.7 eV on average, and was usually too wide."}, "notes": ["Whether the gap is direct is judged in the zone of the magnetic cell, which is twice as large as the crystal's primitive cell and folds its bands.", "HSE06 can hold up moments and open a false gap in a compound of more than divalent copper that is really a metal.", "HSE06 with spin–orbit coupling isn't set up here for magnets.", "Spin–orbit coupling, which is left out, may change this gap.", "The remaining notes are on the crystal's structure and ground state.", "Without a U, r²SCAN+rVV10 can turn an insulating oxide or halide with moments into a metal.", "r²SCAN+rVV10 can give a metal moments that are too large, or that the real one lacks, and can choose the wrong order."], "caution": "The crystal's structure or ground state is in some doubt; see the notes after the results.", "structure": {"cell": {"a": 6.246, "b": 7.131, "c": 8.019, "alpha": 119.73, "beta": 104.62, "gamma": 95.96}, "sites": [["Ag", "1a", 0, 0, 0], ["Cu", "1f", 0.5, 0, 0.5], ["I", "2i", 0.1439, 0.5927, 0.8449], ["Br", "2i", 0.1507, 0.0763, 0.3658], ["Br", "2i", 0.3122, 0.6249, 0.4016], ["Br", "2i", 0.424, 0.1835, 0.9071]], "relaxed_in": "r²SCAN+rVV10", "starting_structure": "a calculated one from the Alexandria database"}, "values": {"band_gap_eV": 0.56, "gap_type": "indirect", "least_direct_gap_eV": 0.69, "band_gap_with_spin_orbit_eV": null, "sizes_of_the_largest_moments_within_atomic_spheres_μB": {"Cu": 0.52, "Ag": 0.21, "I": 0.11}}, "ground_state": {"method": "r²SCAN+rVV10", "program": "dft", "energy_above_hull_meV_per_atom": 37, "band_gap_eV": 0.0, "band_gap_with_spin_orbit_eV": 0.0, "magnetic_order": "antiferromagnetic"}, "notes_on_the_results": {"notes": ["The structure was relaxed as a metal's, since r²SCAN+rVV10 leaves it no gap.", "The remaining notes are on the crystal's structure and ground state.", "The crystal's relaxation moved far from the starting structure.", "Spin–orbit coupling takes the ground state's density of states at the Fermi level from 0.23 to 0.32 per eV per atom."]}, "run_times": {"this_property": ["HSE06 single point with band energies, 3 runs (20 atoms, 24 k-points, bands at 7 k-points, spin-polarised): 1.7 to 1.8 min each on 32 vCPUs (Intel Xeon), summing to 5.3 min.", "PBEsol+U single point, 2 runs (20 atoms, 6 k-points, spin-polarised): 17 to 20 s each on 4 vCPUs (Intel Xeon).", "PBEsol+U search for the lowest filling of the orbitals (20 atoms, 6 k-points, spin-polarised, light settings): 27 s on 4 vCPUs (Intel Xeon).", "Together these used 2.9 vCPU-hours."]}}